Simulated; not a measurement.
{"formula": "BaHfF6", "space_group": "Cmme", "property": "point defect", "of": {"defect": "Al on Hf's site"}, "method": {"name": "DD-RSH-CAM supercell at one k-point, with the atoms held where r²SCAN left them after a search in PBEsol, and corrected for its size", "program": "VASP 6.6.1, with our DFT code for the band gap and the permittivities, and pydefect 0.10.1 for the correction", "known_error": "Four deep acceptors' levels were 0.4 to 1.2 eV deeper than measured."}, "notes": ["Charges from +3 to −1 were calculated, in a supercell of 96 atoms whose images lie 10.9 Å apart. There, at one mean-value k-point, away from Γ, VASP relaxed 22 defect structures with PBEsol, and then, with r²SCAN, the best at each charge that the defect held. A relaxation stops, often at its first step in the second functional, once it is predicted to gain under 4 meV more in the first or 8 meV in the second, and that gain is counted. One that runs out of steps may have up to 50 meV left. The size correction (after Kumagai and Oba) uses a static permittivity of 8.2 to 13.3 by axis.", "Only the nearest neighbours are listed, so longer bonds may be left out.", "The remaining notes are on the crystal's structure and ground state.", "The gap of a halide in r²SCAN is typically 25 to 35% too narrow, by our tests.", "With spin–orbit coupling a gap in r²SCAN is usually too narrow, so it needn't be nearer the real one than the gap without."], "caution": "Some of these results are doubtful; see the notes after them.", "values": {"host_band_gap_eV": 13.26, "stable_charges": [0, -1], "further_charges_may_be_stable": true, "transition_levels": [{"charges": "0/-1", "above_valence_band_eV": 4.84, "below_conduction_band_eV": 8.42}]}, "structure": {"cell": {"a": 7.578, "b": 11.487, "c": 5.459}, "sites": [["Ba", "4g", 0, 0.25, 0.4375], ["Hf", "4a", 0.25, 0, 0], ["F", "8m", 0, 0.0656, 0.1571], ["F", "16o", 0.1922, 0.1259, 0.7525]], "relaxed_in": "r²SCAN", "starting_structure": "a calculated one from the Materials Project"}, "ground_state": {"method": "r²SCAN", "program": "our DFT code", "energy_above_hull_meV_per_atom": 9, "magnetic_order": "none"}, "notes_on_the_results": {"notes": ["VASP then ran DD-RSH-CAM on three of the defect's structures and on the perfect cell, with the atoms held. Those are the states that were stable in r²SCAN or might become so, and the hybrid hasn't tested any other charge. The valence-band top is the perfect cell's highest level, moved by r²SCAN's step from its k-point to the true top, and the gap of 13.3 eV is DD-RSH-CAM's by our DFT code. These values leave out spin–orbit coupling, which narrows the ground state's gap by 0.13 eV. DD-RSH-CAM's share of exact exchange falls from 100% at short range to 42% at long range, which is the inverse of the crystal's electronic permittivity, and is half way between at 0.3 Å. Where a band edge is made of d levels whose shell isn't full, DD-RSH-CAM's gap can be far too wide: by 1 to 3 eV in the monoxides from MnO to NiO (Liu et al., 2020, J. Phys.: Condens. Matter 32, 015502). In our tests it is 0.7 eV too wide in TiO₂, whose shell is empty, and in LiCoO₂, whose cobalt has no moment, it is 6.5 eV where HSE06 gives 4.2.", "As the Fermi level rises through the gap, the defect's charge goes from 0 to −1. (0/−1) lies 4.84 eV above the valence-band top and 8.42 eV below the conduction-band bottom. No positive state was found to be stable in the gap (but no starting structure put a second hole into the first one's distortion).", "Counting from the valence-band top, the study from r²SCAN's energies, in HSE06's gap of 9.5 eV, has (0/−1) at 3.35 eV. That puts (0/−1) 6.17 eV below HSE06's conduction-band bottom. That study's energy at a charge of 0 isn't plain r²SCAN's, whose self-interaction tends to spread a carrier. The trapped hole's energy is taken from its orbital, as calculated in the same structure without that carrier.", "At a charge of −1, it has 6 F at 1.80 to 1.88 Å, where Hf had 8 F at 2.03 to 2.21 Å (of which 2 F are now 3.29 Å away), and lies 0.3 Å off the site, and 2 F atoms have moved 1.2 Å away from the defect's site. At a charge of 0, with one unpaired electron and 93% of the atoms' spin on one F, it has 6 F at 1.78 to 1.91 Å, where Hf had 8 F at 2.03 to 2.21 Å (of which 2 F are now 3.19 to 3.31 Å away), and one F atom has moved 1.8 Å off its site.", "With self-interaction taken out, the study in r²SCAN traps a hole 3.35 eV from the valence-band top, at a charge of 0. Methods can differ by half an eV or more on such a carrier, even on one structure.", "At a charge of +2, r²SCAN's own state would be stable. It is left out, since this method can't put a further hole's energy on the same footing as the trapped first one's, so the defect may well turn positive.", "The remaining notes are on the crystal's structure and ground state.", "The crystal lies 9 meV per atom above another structure of this formula, one built by analogy with a form of BaZrF₆, in space group P2_1/c."]}, "run_times": {"this_property": ["Our DFT code, r²SCAN DFPT permittivity and Born charges with their ground state (16 atoms, 48 k-points, further k-points of its own for the field's response): 11 s on 16 vCPUs (AMD EPYC).", "Our DFT code, RPA@r²SCAN dielectric matrix at one q-point with its ground state (16 atoms, 2 k-points, 991 empty bands, 150 eV screening cutoff): 15 s on 16 vCPUs (AMD EPYC).", "Our DFT code, DD-RSH-CAM single point (16 atoms, 36 k-points): 48 s on 16 vCPUs (AMD EPYC).", "Our DFT code, DD-RSH-CAM's screened stand-in single point with band energies (16 atoms, 36 k-points, bands at 4 k-points): 1.7 min on 16 vCPUs (AMD EPYC).", "Our DFT code, r²SCAN single point (16 atoms, 48 k-points): 10 s on 4 vCPUs (AMD EPYC).", "Our DFT code, HSE06 single point with band energies (16 atoms, 36 k-points, bands at 4 k-points): 68 s on 16 vCPUs (AMD EPYC).", "Our DFT code, r²SCAN single point with band energies (16 atoms, 90 k-points, bands at 4 k-points): 14 s on 4 vCPUs (AMD EPYC).", "Our DFT code, r²SCAN DFPT Γ-point phonons, permittivity and Born charges with their ground state (16 atoms, 48 k-points, further k-points of its own for the field's response): 31 s on 16 vCPUs (AMD EPYC).", "pydefect, finite-size charge corrections, 34 runs: 2 to 3 s each on 4 vCPUs, summing to 85 s.", "Its runs, timed or not, include those on the perfect crystal, and the semilocal search for the defect's structures."]}}